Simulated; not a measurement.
{"material": "Pt(111) on LiTaO₃(10−10) (lithium niobate structure)", "family": "metal films on oxides and halides", "design": {"metal": "Pt(111)", "substrate": "LiTaO3(10-10)"}, "interface": "Pt(111) on LiTaO₃(10−10) (lithium niobate structure)", "metal_structure": "fcc", "model": "A clean film on a clean face, at 0 K. It is strained to a common cell with at least six of its atoms to a layer, and never to a smaller one or a multiple of that, even where the two lattices match, so it usually meets the face at many different sites. The work of adhesion is the work to part them, or twice the metal's surface energy if that is less. The contact angle follows from it by the Young–Dupré equation.", "method": "r²SCAN+rVV10 with PAW at 450 eV, in the DFT code. The learned potential PET-MAD searched for the face's reconstruction and the film's placing, and DFT relaxed the lowest that it found, with the ceramic's lower half held and the film's outer layers rigid. There is no dipole correction. Each material's crystal and surface energy, and an insulator's band edges, were calculated once beforehand, and aren't among this design's timed runs.", "check_against_measurements": {"summary": "The work of adhesion was compared with published wetting, mostly read at second hand (Harding 1970, Ogino 1973, Li 1992, Gladkikh 2015, and others). Nearly all is of liquid drops, whose works were divided by 0.78, the median ratio of the liquids' measured tensions to the calculated surface energies. On 46 pairs, changes were 0.73 J/m² off, against 0.84 for predicting none, but changes of substrate alone were no better than predicting none, and Fe, Co and Ni on silica came out about 1 J/m² too low. So the least change is supported only for a change of metal. A single contact angle, fitted to all pairs, does better, at 0.60. Pairs that reacted in the laboratory were left out, though some are allowed here, such as Ti on MgO. The angle was not scored, and the height and the barrier are unchecked. Three pairs that were found later, on Y₂O₃ and BaTiO₃, were missed by 0.4 to 0.6 J/m², and leave those figures nearly as they are. Only 16 of the listed crystals were compared, so the rest are unchecked, as are films of Sb, Bi and compounds.", "properties": {"work of adhesion": {"bar": "missed, with an error in a change of 0.73 J/m² where at most 0.45 was allowed, and 73% of signs right where 80% were needed", "least_change_taken_as_resolved": "0.8 J/m²"}}, "failed": {"a work of adhesion's change between two substrates": "an error in a change of 0.68 J/m², against a bar of 0.45 and 0.60 for predicting no change"}}, "known_limit": "The work to part is the strained film's, while the metal's surface energy is the unstrained one. The contact angle, the cap on the work of adhesion and any interface energy therefore mix the two, and may be biased where the strain changes the film's area by over 5%, as it does in this cell. The size of that bias wasn't calculated.", "warnings": ["There is no Hubbard U, and no spin unless the metal is a magnet, so electrons that pass to the oxide's cations are poorly described."], "work_of_adhesion_J_per_m2": 1.24, "work_to_part_J_per_m2": 1.24, "work_to_part_before_sides_relax_J_per_m2": 2.08, "work_to_part_by_PET_MAD_J_per_m2": 0.73, "given_back_as_sides_relax_J_per_m2": {"film": 0.08, "ceramic": 0.77}, "contact_angle_degrees": 114, "metal_surface_energy_J_per_m2": 2.1, "ceramic_surface_energy_mean_of_both_faces_J_per_m2": 1.66, "first_layer_above_highest_ceramic_atom_angstrom": 1.98, "first_layer_to_nearest_ceramic_atom": {"Pt–O": {"least_angstrom": 2.05, "mean_angstrom": 2.57, "film_atoms": 10, "film_atoms_near_the_least": 5, "near_means_within_angstrom": 0.35}, "Pt–Li": {"least_angstrom": 2.64, "mean_angstrom": 3.2, "film_atoms": 10, "film_atoms_near_the_least": 6, "near_means_within_angstrom": 0.35}, "Pt–Ta": {"least_angstrom": 2.68, "mean_angstrom": 3.22, "film_atoms": 10, "film_atoms_near_the_least": 4, "near_means_within_angstrom": 0.35}}, "in_the_top_angstrom_of_a_cell_of_the_bare_face": "4 O and 2 Li", "area_angstrom2": 70.4, "film_principal_strains": [0.064, -0.0084], "angle_as_laid_between_film_shortest_in_plane_bond_and_face_shortest_repeat_degrees": 28.3, "k_mesh": [5, 2, 1], "electron_barrier_with_HSE06_edges_eV": 2.07, "ceramic_HSE06_gap_on_its_mesh_eV": 5.48, "barrier_range_over_the_middle_atoms_eV": 1.19, "barrier_definition": "The bulk's HSE06 conduction edge, lined up on the electrostatic potential at the slab's middle atoms, less the slab's r²SCAN+rVV10 Fermi level. The range is the span of those atoms' line-ups. That span is between single sites of a thin, relaxed slab, and isn't the mean's error. In 173 test designs the innermost atoms alone moved the mean by at most about 0.25 eV.", "bulk_HSE06_and_r2SCAN_edges_seconds_on_16_CPUs": 25, "crystals": ["LiTaO₃ is indexed in R3c, with a = 5.116 Å, c = 13.763 Å, as DFT relaxed it. It started from the Crystallography Open Database's entry 2101846, which PET-MAD relaxed first."], "structure_relaxed_by_PET_MAD": {"cell_angstrom": [[-1.782, 4.795, 0.0], [-12.901, -4.795, 0.0], [0.0, 0.0, 28.332]], "elements": ["O", "O", "O", "O", "Li", "Li", "Ta", "Ta", "O", "O", "O", "O", "O", "O", "Li", "Li", "Ta", "Ta", "O", "O", "O", "O", "O", "O", "Li", "Li", "Ta", "Ta", "O", "O", "O", "O", "O", "O", "Li", "Li", "Ta", "Ta", "O", "O", "O", "O", "O", "O", "Li", "Li", "Ta", "Ta", "O", "O", "O", "O", "O", "O", "Li", "Li", "Ta", "Ta", "O", "O", "Pt", "Pt", "Pt", "Pt", "Pt", "Pt", "Pt", "Pt", "Pt", "Pt", "Pt", "Pt", "Pt", "Pt", "Pt", "Pt", "Pt", "Pt", "Pt", "Pt", "Pt", "Pt", "Pt", "Pt", "Pt", "Pt", "Pt", "Pt", "Pt", "Pt", "Pt", "Pt", "Pt", "Pt", "Pt", "Pt", "Pt", "Pt", "Pt", "Pt"], "positions_angstrom": [[-14.288, -0.324, 5.5], [-6.363, -1.895, 5.5], [-5.072, 1.772, 6.428], [-10.917, -2.257, 6.429], [-4.537, -1.643, 6.149], [-12.741, 0.679, 6.149], [-8.908, 1.935, 6.781], [-0.813, -0.092, 6.781], [-9.426, 0.166, 6.499], [-2.361, 0.91, 6.499], [-8.408, -1.944, 7.792], [-2.968, 3.173, 7.793], [-12.737, -3.861, 8.012], [-7.499, 1.798, 8.012], [-1.18, 2.362, 8.211], [-7.583, -0.162, 8.21], [-3.961, 1.321, 7.727], [-10.369, -1.19, 7.727], [-4.291, -0.567, 7.999], [-11.852, 0.025, 8.0], [-5.011, 1.967, 9.244], [-10.742, -2.364, 9.244], [-9.138, 0.026, 9.415], [-2.234, 1.204, 9.415], [-8.635, -3.21, 9.463], [-2.185, -0.812, 9.463], [-13.212, 0.546, 9.463], [-4.98, -1.851, 9.463], [-13.529, -1.327, 9.662], [-6.443, -0.639, 9.662], [-12.704, -3.639, 10.782], [-7.333, 1.652, 10.785], [-3.968, -0.839, 10.828], [-11.789, 0.438, 10.841], [-5.15, 0.773, 10.77], [-11.63, -1.556, 10.773], [-8.068, -0.233, 10.891], [-1.593, 2.103, 10.889], [-8.447, -2.112, 11.118], [-3.105, 3.278, 11.109], [-9.297, 0.41, 12.23], [-2.102, 0.811, 12.227], [-13.608, -1.448, 12.419], [-6.592, -0.592, 12.419], [-1.893, 4.875, 12.642], [-6.474, -2.52, 12.634], [-4.513, 3.702, 12.481], [-9.231, -3.351, 12.487], [-5.185, 1.831, 12.552], [-10.969, -2.385, 12.559], [-4.07, -0.413, 13.686], [-11.552, 0.053, 13.735], [-8.548, -2.249, 13.871], [-3.28, 3.322, 13.874], [-8.821, -0.33, 13.923], [-2.233, 1.689, 13.911], [-12.318, -1.766, 13.714], [-5.811, 0.489, 13.708], [-13.172, -3.439, 14.16], [-7.552, 1.215, 14.152], [-4.834, 7.945, 16.005], [-2.459, 5.811, 16.153], [-7.295, 6.877, 16.182], [-5.171, 5.058, 16.203], [-9.818, 5.931, 16.151], [-7.736, 4.056, 16.16], [-12.417, 4.809, 16.138], [-10.235, 2.751, 16.003], [-15.02, 3.924, 16.143], [-12.866, 2.089, 16.188], [-3.516, 4.688, 18.343], [-3.168, 7.507, 18.349], [-6.133, 3.685, 18.408], [-5.716, 6.618, 18.378], [-8.726, 2.677, 18.344], [-8.289, 5.586, 18.429], [-11.255, 1.736, 18.377], [-10.856, 4.605, 18.306], [-13.826, 0.767, 18.415], [-13.454, 3.65, 18.417], [-4.126, 6.21, 20.566], [-1.945, 4.292, 20.566], [-6.706, 5.251, 20.566], [-4.525, 3.333, 20.566], [-9.286, 4.292, 20.566], [-7.105, 2.374, 20.566], [-11.867, 3.333, 20.566], [-9.685, 1.415, 20.566], [-14.447, 2.374, 20.566], [-12.266, 0.456, 20.566], [-4.72, 7.808, 22.832], [-2.539, 5.89, 22.832], [-7.3, 6.849, 22.832], [-5.119, 4.931, 22.832], [-9.88, 5.89, 22.832], [-7.699, 3.972, 22.832], [-12.461, 4.931, 22.832], [-10.279, 3.013, 22.832], [-15.041, 3.972, 22.832], [-12.86, 2.054, 22.832]]}, "structure_relaxed_by_DFT": {"cell_angstrom": [[-1.782, 4.795, 0.0], [-12.901, -4.795, 0.0], [0.0, 0.0, 28.332]], "elements": ["O", "O", "O", "O", "Li", "Li", "Ta", "Ta", "O", "O", "O", "O", "O", "O", "Li", "Li", "Ta", "Ta", "O", "O", "O", "O", "O", "O", "Li", "Li", "Ta", "Ta", "O", "O", "O", "O", "O", "O", "Li", "Li", "Ta", "Ta", "O", "O", "O", "O", "O", "O", "Li", "Li", "Ta", "Ta", "O", "O", "O", "O", "O", "O", "Li", "Li", "Ta", "Ta", "O", "O", "Pt", "Pt", "Pt", "Pt", "Pt", "Pt", "Pt", "Pt", "Pt", "Pt", "Pt", "Pt", "Pt", "Pt", "Pt", "Pt", "Pt", "Pt", "Pt", "Pt", "Pt", "Pt", "Pt", "Pt", "Pt", "Pt", "Pt", "Pt", "Pt", "Pt", "Pt", "Pt", "Pt", "Pt", "Pt", "Pt", "Pt", "Pt", "Pt", "Pt"], "positions_angstrom": [[-14.288, -0.324, 5.5], [-6.363, -1.895, 5.5], [-5.072, 1.772, 6.428], [-10.917, -2.257, 6.429], [-4.537, -1.643, 6.149], [-12.741, 0.679, 6.149], [-8.908, 1.935, 6.781], [-0.813, -0.092, 6.781], [-9.426, 0.166, 6.499], [-2.361, 0.91, 6.499], [-8.408, -1.944, 7.792], [-2.968, 3.173, 7.793], [-12.737, -3.861, 8.012], [-7.499, 1.798, 8.012], [-1.18, 2.362, 8.211], [-7.583, -0.162, 8.21], [-3.961, 1.321, 7.727], [-10.369, -1.19, 7.727], [-4.291, -0.567, 7.999], [-11.852, 0.025, 8.0], [-5.011, 1.967, 9.244], [-10.742, -2.364, 9.244], [-9.138, 0.026, 9.415], [-2.234, 1.204, 9.415], [-8.635, -3.21, 9.463], [-2.185, -0.812, 9.463], [-13.212, 0.546, 9.463], [-4.98, -1.851, 9.463], [-13.529, -1.327, 9.662], [-6.443, -0.639, 9.662], [-12.699, -3.623, 10.772], [-7.323, 1.645, 10.774], [-3.976, -0.829, 10.832], [-11.789, 0.429, 10.847], [-5.156, 0.785, 10.793], [-11.635, -1.575, 10.801], [-8.06, -0.244, 10.884], [-1.598, 2.12, 10.882], [-8.44, -2.128, 11.112], [-3.11, 3.296, 11.105], [-9.291, 0.411, 12.19], [-2.096, 0.818, 12.187], [-13.579, -1.414, 12.398], [-6.556, -0.593, 12.402], [-1.907, 4.867, 12.606], [-6.505, -2.518, 12.584], [-4.527, 3.71, 12.478], [-9.241, -3.363, 12.479], [-5.237, 1.878, 12.572], [-10.979, -2.442, 12.594], [-3.998, -0.263, 13.704], [-11.401, 0.004, 13.754], [-8.53, -2.228, 13.825], [-3.256, 3.323, 13.83], [-8.894, -0.345, 13.87], [-2.31, 1.649, 13.852], [-12.345, -1.787, 13.739], [-5.847, 0.5, 13.725], [-13.244, -3.441, 14.087], [-7.604, 1.206, 14.071], [-4.786, 7.874, 15.961], [-2.508, 5.818, 16.082], [-7.311, 6.916, 16.125], [-5.19, 4.993, 16.092], [-9.844, 5.938, 16.072], [-7.764, 4.061, 16.099], [-12.469, 4.846, 16.03], [-10.249, 2.782, 15.95], [-15.061, 3.976, 16.074], [-12.902, 2.123, 16.143], [-3.544, 4.624, 18.254], [-3.18, 7.471, 18.25], [-6.154, 3.662, 18.317], [-5.712, 6.553, 18.282], [-8.735, 2.665, 18.263], [-8.315, 5.581, 18.327], [-11.265, 1.711, 18.277], [-10.882, 4.579, 18.202], [-13.857, 0.759, 18.318], [-13.483, 3.656, 18.324], [-4.132, 6.163, 20.439], [-1.951, 4.245, 20.439], [-6.712, 5.204, 20.439], [-4.531, 3.286, 20.439], [-9.292, 4.245, 20.439], [-7.111, 2.326, 20.439], [-11.872, 3.286, 20.439], [-9.691, 1.368, 20.439], [-14.453, 2.326, 20.439], [-12.271, 0.408, 20.439], [-4.726, 7.761, 22.705], [-2.545, 5.843, 22.705], [-7.306, 6.802, 22.705], [-5.125, 4.884, 22.705], [-9.886, 5.843, 22.705], [-7.705, 3.925, 22.705], [-12.467, 4.884, 22.705], [-10.285, 2.966, 22.705], [-15.047, 3.925, 22.705], [-12.866, 2.007, 22.705]]}, "run_times": ["search of a film's placings with PET-MAD (100 atoms): 134 s on 16 vCPUs (AMD EPYC).", "r²SCAN+rVV10 relaxation of a slab, 5 runs (40 to 100 atoms): 82 to 816 s each on 16 vCPUs (AMD EPYC, Intel Xeon).", "r²SCAN+rVV10 levels of a slab (100 atoms): 110 s on 16 vCPUs (Intel Xeon)."]}